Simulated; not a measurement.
{"formula": "Cu2Al2Te3S", "space_group": "C2", "property": "point defect", "of": {"defect": "Al vacancy"}, "method": {"name": "r²SCAN+rVV10 supercell at one k-point, searched from several starting structures in PBEsol, corrected for its size, and set against HSE06's band edges", "program": "VASP 6.6.1, with our DFT code for the band edges and the permittivity, and pydefect 0.10.1 for the correction", "known_error": "This sort of defect wasn't checked systematically, but donors' levels deeper than 0.1 eV were 0.4 eV from measured ones on average, and anion vacancies' 0.6 eV; formation energies were 0.5 eV off for Schottky and Frenkel pairs, nearly all in halides, and a like calculation of neutral oxygen vacancies was 0.8 eV off."}, "notes": ["Charges from +3 to −3 were calculated, in a supercell of 48 atoms whose images lie 10.9 Å apart. There, at one mean-value k-point, away from Γ, VASP relaxed 47 defect structures with PBEsol, and then, with r²SCAN+rVV10, the best at each charge that the defect held. A relaxation stops, often at its first step in the second functional, once it is predicted to gain under 4 meV more in the first or 8 meV in the second, and that gain is counted. One that runs out of steps may have up to 50 meV left. The size correction (after Kumagai and Oba) uses a static permittivity of 9.6 to 10.1 by axis.", "At a charge of −1 or above, the vacancy's holes can bond the anions around it in many ways. So further starting structures brought those anions together, or moved one towards the empty site. The most promising new structures, if any, were also relaxed in r²SCAN+rVV10, and count where it finds them clearly lower. A still lower one isn't ruled out.", "The remaining notes are on the crystal's structure and ground state.", "r²SCAN+rVV10 puts Cu's and Ag's filled d levels too high, so such a compound's gap is typically 0.6 to 1.1 eV too narrow, and can close."], "caution": "Some of these results are doubtful; see the notes after them.", "values": {"host_band_gap_eV": 2.06, "stable_charges": [0, -1, -3], "further_charges_may_be_stable": true, "transition_levels": [{"charges": "0/-1", "above_valence_band_eV": null, "below_conduction_band_eV": null}, {"charges": "-1/-3", "above_valence_band_eV": null, "below_conduction_band_eV": null}], "formation_energy_with_fermi_level_at_valence_band_top_eV": {"0": null, "-1": null, "-2": 3.79, "-3": 4.72}, "formation_energy_with_fermi_level_in_mid_gap_eV": 1.63, "growth_for_these_energies": {"favours_the_defect": "most", "chemical_potentials_from_elements_at_0_K_eV": {"Al": -1.2}, "in_equilibrium_with": ["the phases into which the crystal would decompose, in its place", "elemental Cu", "solid Cu₇Te₄ from OQMD", "solid CuAlTe₂ from the Materials Project"]}, "unpaired_electrons": {"0": 3, "-1": 2, "-3": 0}}, "structure": {"cell": {"a": 12.879, "b": 5.823, "c": 5.836, "beta": 116.21}, "sites": [["Cu", "4c", 0.1137, 0, 0.8369], ["Al", "4c", 0.1178, 0.4522, 0.387], ["Te", "2a", 0, 0.7277, 0], ["Te", "4c", 0.2496, 0.7212, 0.7611], ["S", "2b", 0, 0.229, 0.5]], "relaxed_in": "r²SCAN+rVV10", "starting_structure": "a calculated one from the Open Quantum Materials Database"}, "ground_state": {"method": "r²SCAN+rVV10", "program": "our DFT code", "energy_above_hull_meV_per_atom": 33, "magnetic_order": "none"}, "notes_on_the_results": {"notes": ["Aligned by the mean electrostatic potential, HSE06's valence-band top lies 0.55 eV below r²SCAN+rVV10's, and its conduction-band bottom 0.09 eV above r²SCAN+rVV10's, whose gap is 1.42 eV with the supercell's settings. These values leave out spin–orbit coupling, which narrows the ground state's gap by 0.07 eV. Unless it is said below, a deep level stays put while those edges move, so its depth changes by that edge's shift.", "At a charge of 0 and −1 the hole has a wide orbital made of the band's own states, so that hole's energy is counted from the valence-band top, and moves with it from r²SCAN to HSE06.", "At a charge of −3, its nearest S (at first 2.30 Å away) moves about 0.05 Å outwards, and its 3 nearest Te (at first 2.60 to 2.64 Å away) move about 0.15 Å inwards. At a charge of −1, with two unpaired electrons and 40% of the atoms' spin on three Te and one Cu, its nearest S (at first 2.30 Å away) moves about 0.05 Å outwards, and its 3 nearest Te (at first 2.60 to 2.64 Å away) move by 0.1 to 0.3 Å inwards. At a charge of 0, with three unpaired electrons, its nearest S (at first 2.30 Å away) moves about 0.1 Å outwards, and its 3 nearest Te (at first 2.60 to 2.64 Å away) move about 0.2 Å inwards.", "These energies put the crystal 33 meV per atom above its competing phases of other formulas, so it is taken as level with them, which narrows the chemical potentials' range or fixes them.", "At a charge of −2 the defect can capture a hole from the valence-band top, which frees 1.08 eV. Its luminescence isn't settled, since its level (−1/−2) turns on whether one of its orbitals moves with a band edge, which is in doubt, so these numbers are only for information. The atoms then move, by 1.4 amu^½ Å in mass-weighted distance, and give 0.07 eV to phonons, so the emission peaks at 1.01 eV. Of that relaxation, 0.04 eV is the correction for the cell's size, mostly for the ions' polarisation beyond it. The motion and its forces are only those within the cell. They relax too little within the cell for the phonons' energy to be told from noise, but by a classical estimate the band is 0.14 eV wide at half its height at 300 K. As it came, that energy is 29 meV, for a Huang–Rhys factor of 2.3, which is only for information. The two states' parabolas cross 3.8 eV up, which is the classical barrier to capture without light. Any error in HSE06's gap passes into these energies. This capture is at the level (−1/−2), 1.08 eV above the valence-band top and 0.98 eV below the conduction-band bottom. That isn't among the levels above, since the state at a charge of −2 misses being stable by 0.07 eV where it comes nearest. In that state, with one unpaired electron and 36% of the atoms' spin on two Te, its nearest S (at first 2.30 Å away) moves by under 0.05 Å on average, and its 3 nearest Te (at first 2.60 to 2.64 Å away) move about 0.2 Å inwards.", "With the Fermi level at the conduction-band bottom, Cu on Al's site and a distant vacancy of Cu together cost 1.4 eV less, so there this vacancy may turn into such a pair.", "These numbers aren't settled, and are only for information. With the Fermi level at the valence-band top, the formation energy came out at 3.33 eV at a charge of +1, 2.61 eV at 0 and 2.71 eV at −1. Counted from the valence-band top, the runs put the level (0/−1) at 0.10 eV and the level (−1/−3) at 1.01 eV.", "With the Fermi level less than 0.49 eV below the conduction-band bottom its energy is below zero, so it would form until it had pushed the Fermi level back.", "The energy at a charge of 0 and −1 and the levels beside it aren't settled, since they turn on whether one of its orbitals shifts with a band edge from r²SCAN to HSE06. The size correction reaches 2.2 eV, so the energy at a charge of −3 is less sure. Each charge's spin was chosen at a k-point that splits degenerate levels, and in PBEsol unless another came close there, so a higher one may be the true one."]}, "run_times": {"this_property": ["Our DFT code, r²SCAN single point, 2 runs (8 atoms): 8 s (48 k-points) and 55 s (200 k-points) on 4 vCPUs.", "Our DFT code, r²SCAN single point with band energies, 3 runs (8 atoms): from 7 s (48 k-points, bands at 20 k-points) to 31 s (48 k-points, bands at 106 k-points) on 4 vCPUs, summing to 51 s.", "Our DFT code, HSE06 single point with band energies (8 atoms, 75 k-points, bands at 3 k-points): 91 s on 16 vCPUs (AMD EPYC).", "Our DFT code, r²SCAN DFPT Γ-point phonons, permittivity and Born charges with their ground state (8 atoms, 128 k-points, further k-points of its own for the field's response): 1.9 min on 16 vCPUs (AMD EPYC).", "pydefect, finite-size charge corrections, 52 runs: 2 to 4 s each on 4 vCPUs, summing to 2.0 min.", "Its runs, timed or not, include those on the perfect crystal, and any on an element, but not those behind its hull of competing phases."]}}